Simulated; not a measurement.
{"material": "amorphous Zr₅₅Si₃₇La₈ oxide", "nominal_atomic_percent": {"La": 2.7, "O": 66.22, "Si": 12.5, "Zr": 18.58}, "how_its_cells_were_made": "The learned potential PET-MAD-S 1.6 cooled 6 melts of about 101 atoms (starting temperature 3500 to 4300 K) at 77 to 95 K/ps, with its pressure corrected to DFT's, to 45% of their starting temperature, and then to 300 K in a few ps. VASP, in r²SCAN+rVV10 without spin, then relaxed each glass's atoms and volume at 0 K. Springs kept the hot anions from pairing. So fast a quench leaves more disorder than a real glass has, and the composition may really crystallise or unmix.", "cell": "Number 4 of 6. One cell's values scatter about the glass's.", "atoms_in_the_cell": {"La": 2, "O": 67, "Si": 13, "Zr": 19}, "structure": {"method": "A learned potential's quench, last relaxed in r²SCAN+rVV10 by our DFT code.", "cubic_cell_side_angstrom": 10.862, "positions_angstrom": {"La": [[2.17, 8.82, 5.16], [5.56, 7.87, 4.5]], "O": [[9.01, 0.14, 2.99], [7.49, 6.38, 5.32], [7.45, 6.73, 2.71], [5.76, 10.41, 9.82], [5.19, 2.32, 6.09], [10.39, 9.06, 0.23], [5.91, 5.04, 8.77], [4.9, 4.74, 6.45], [2.48, 10.81, 9.15], [7.77, 9.78, 8.71], [5.19, 10.16, 3.49], [7.07, 1.19, 7.5], [4.26, 0.0, 7.32], [9.23, 7.86, 7.64], [0.16, 6.21, 8.92], [1.2, 7.46, 1.88], [0.89, 4.31, 2.31], [1.89, 1.73, 2.99], [2.8, 3.4, 5.04], [8.06, 4.38, 1.1], [0.81, 1.88, 10.01], [9.68, 5.62, 6.48], [9.13, 1.92, 9.34], [2.1, 1.47, 6.98], [7.7, 4.0, 7.0], [2.87, 6.35, 8.73], [1.48, 6.16, 5.53], [7.32, 2.45, 2.73], [3.08, 0.19, 4.75], [3.39, 7.5, 3.54], [10.72, 8.24, 5.41], [1.75, 8.35, 7.62], [10.03, 6.46, 0.54], [6.34, 2.58, 9.8], [3.92, 9.01, 1.29], [2.19, 9.53, 2.76], [4.25, 8.36, 9.09], [3.99, 2.17, 8.83], [1.85, 8.57, 10.25], [2.86, 1.23, 0.74], [7.77, 8.94, 4.01], [5.34, 0.91, 1.22], [10.47, 4.05, 10.38], [8.77, 10.18, 6.4], [9.78, 2.51, 1.98], [9.18, 1.75, 5.88], [2.81, 3.79, 0.54], [8.19, 0.69, 0.75], [8.7, 4.48, 3.67], [4.15, 7.73, 6.31], [5.1, 4.35, 0.77], [3.53, 4.62, 2.96], [0.13, 0.55, 1.11], [8.51, 5.56, 9.4], [10.76, 3.32, 7.84], [7.06, 9.14, 1.56], [4.84, 1.78, 3.6], [3.43, 6.55, 1.14], [10.4, 10.17, 8.55], [7.07, 0.75, 4.84], [6.38, 7.42, 7.69], [6.06, 4.93, 3.79], [9.64, 8.21, 2.49], [0.3, 3.36, 4.88], [0.39, 10.82, 4.83], [6.28, 7.01, 10.83], [6.03, 9.64, 6.02]], "Si": [[10.52, 2.76, 9.33], [7.51, 5.58, 3.91], [9.53, 0.88, 1.67], [10.65, 7.82, 1.18], [8.0, 8.26, 2.56], [2.59, 7.96, 8.99], [2.79, 7.98, 2.07], [10.06, 5.6, 10.03], [7.96, 0.8, 6.18], [3.13, 0.94, 8.1], [8.47, 3.47, 2.34], [9.13, 9.44, 7.91], [3.65, 4.97, 1.36]], "Zr": [[5.68, 9.39, 7.93], [0.32, 6.89, 7.03], [5.48, 8.81, 0.18], [9.71, 3.62, 6.23], [4.39, 2.32, 0.01], [1.18, 2.61, 1.27], [0.78, 10.39, 10.14], [7.9, 6.11, 7.39], [5.95, 3.22, 7.71], [1.51, 1.62, 5.07], [3.43, 0.25, 2.52], [6.77, 5.15, 10.66], [7.48, 0.89, 9.7], [4.71, 3.6, 4.51], [4.53, 6.29, 7.65], [9.72, 9.64, 4.53], [1.66, 4.75, 4.06], [5.0, 0.44, 5.35], [6.75, 0.53, 2.68]]}}, "density": {"method": "The volume that VASP's r²SCAN+rVV10 gave after the learned potential's quench.", "known_error": "It was 4% from the measured density (root mean square) in 45 oxide glasses and dense films.", "g_per_cm3": 4.47}, "thermal_conductivity": {"method": "Calculated by the harmonic theory of Allen and Feldman, in r²SCAN+rVV10 without spin, by our plane-wave PAW DFT code. That relaxed the cell's atoms again at its volume, to 0.003 eV/Å, and found its force constants by perturbation theory, at 500 eV and Γ. They were interpolated to 4×4×4 wavevectors, with the long-ranged forces of the Born charges. A mode's diffusivity sums its couplings to the others by the heat flux, and we gave that sum's delta function a Gaussian's standard deviation of 1.2 meV, which is four spacings of the lower half of the modes. The modes have Bose–Einstein statistics, and the structure is frozen at every temperature. Anharmonicity, the long free paths of sound waves, any electrons' heat and a film's interfaces are left out.", "known_error": "It usually reads low, and it failed its check on films. For about 55 bulk oxide glasses at room temperature, it gave a median 0.8 of the measured value, and 0.65 to 1.1 for eight in ten. About a quarter of those were measured as diffusivities, which we multiplied by our own heat capacities. For 19 oxide and nitride films the median was 0.8 too, but that range was 0.5 to 1.6, and it predicted the changes between one laboratory's films no better than assuming none. In–Zn and In–Ga–Zn oxides read 0.45 to 0.75, and no oxide of Hf or Zr could be checked. Other temperatures are nearly unchecked, and the cold values can be much lower still, as Si₃N₄'s was at 100 K.", "at_300_k_w_per_m_k": 0.882, "along_x_y_and_z_at_300_k_w_per_m_k": [0.855, 0.967, 0.823], "by_temperature_w_per_m_k": {"100 K": 0.438, "150 K": 0.611, "200 K": 0.733, "250 K": 0.819, "300 K": 0.882, "400 K": 0.962, "500 K": 1.01, "600 K": 1.04}}, "dielectric_response": {"method": "Perturbation theory in r²SCAN+rVV10 by our DFT code, on a shifted 2×2×2 mesh, with the ions' part from the harmonic modes at Γ. One soft mode can dominate that part in a cell.", "known_error": "These weren't themselves checked against measurements. In 356 oxide cells both constants were a median 2% above those of a method in VASP, whose static constant erred by about 25% against measured oxides. That one was 1.6 to 1.8 times too high for five of nine films with much La or Zr, and only 0.4 to 0.6 of the four highest measured constants, those of Nb₂O₅, SrTa₂O₆, LaLuO₃ and a bismuth borate.", "electronic_dielectric_constant": 3.75, "static_dielectric_constant": 16.5, "mean_born_charges_e": {"La": 4.06, "O": -2.23, "Si": 3.64, "Zr": 4.95}}, "run_times": ["r²SCAN+rVV10 relaxation, perturbation theory with a field and Allen–Feldman sums in our DFT code (101 atoms): 336 s on 16 vCPUs (AMD EPYC)."]}